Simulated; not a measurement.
{"formula": "Na2SnS3·7H2O", "space_group": "P-1", "property": "relaxed structure and formation energy", "method": {"name": "r²SCAN+rVV10", "program": "dft", "known_error": "On layered crystals in our tests, it missed measured formation enthalpies by 0.08 eV per atom and volumes by 1.9% on average. Its competing phases and elements may have used any of our builds. Put on one zero, their energies agreed within 0.13 meV per atom in nine of ten, but about one magnetic run in fifty ended in another state."}, "notes": ["A learned potential took the relaxation's first steps, and DFT finished it. No distortion of lower symmetry was looked for, except any that an order of spins or orbitals brings, so the crystal may be unstable against one.", "The values with spin–orbit coupling rest on a further run, with no atom moved. All the others leave it out.", "The hull is built from a list of measured and predicted phases of these elements, in the same method. Most of those were relaxed by a learned potential and then loosely by DFT, which in a few left the potential's cell as it was.", "The formation energy leaves out zero-point energy, which matters with so much hydrogen.", "A label such as Na1 counts that element's sites, in the structure's order.", "Our list of phases has no other structure of this formula, so none was compared.", "The relaxed crystal is itself among the listed phases, one from the Materials Project.", "The gap in r²SCAN+rVV10 is typically 20 to 30% too narrow, by our tests."], "structure": {"cell": {"a": 6.902, "b": 9.595, "c": 10.104, "alpha": 92.22, "beta": 92.7, "gamma": 106.87}, "sites": [["Na", "2i", 0.0981, 0.4737, 0.1575], ["Na", "2i", 0.2906, 0.3674, 0.4432], ["Sn", "2i", 0.4332, 0.0953, 0.8804], ["O", "2i", 0.0335, 0.2147, 0.5648], ["O", "2i", 0.0474, 0.3592, 0.9377], ["O", "2i", 0.1621, 0.2563, 0.2336], ["O", "2i", 0.1688, 0.5696, 0.3815], ["O", "2i", 0.2459, 0.656, 0.8023], ["O", "2i", 0.4156, 0.4868, 0.6478], ["O", "2i", 0.4971, 0.7856, 0.5074], ["H", "2i", 0.0376, 0.1784, 0.2458], ["H", "2i", 0.0385, 0.7407, 0.0579], ["H", "2i", 0.0706, 0.8555, 0.4911], ["H", "2i", 0.0643, 0.618, 0.3918], ["H", "2i", 0.0901, 0.1548, 0.6221], ["H", "2i", 0.1833, 0.3504, 0.9239], ["H", "2i", 0.2417, 0.2065, 0.1838], ["H", "2i", 0.2644, 0.756, 0.777], ["H", "2i", 0.2908, 0.6456, 0.4162], ["H", "2i", 0.3271, 0.6626, 0.8861], ["H", "2i", 0.3492, 0.5514, 0.6927], ["H", "2i", 0.4319, 0.1392, 0.5511], ["H", "2i", 0.4411, 0.8389, 0.5722], ["H", "2i", 0.444, 0.4292, 0.7201], ["S", "2i", 0.255, 0.9753, 0.6833], ["S", "2i", 0.2598, 0.98, 0.074], ["S", "2i", 0.5038, 0.3466, 0.9167]], "relaxed_in": "r²SCAN+rVV10", "before_relaxation": {"source": "a calculated one from the Alexandria database", "space_group": "P-1", "cell": {"a": 7.158, "b": 9.577, "c": 10.392, "alpha": 92.56, "beta": 94.19, "gamma": 105.6}, "sites": [["Na", "2i", 0.0887, 0.4724, 0.1595], ["Na", "2i", 0.296, 0.3698, 0.445], ["Sn", "2i", 0.433, 0.0944, 0.8802], ["O", "2i", 0.0434, 0.2134, 0.5577], ["O", "2i", 0.0503, 0.353, 0.9431], ["O", "2i", 0.1472, 0.2445, 0.2418], ["O", "2i", 0.1724, 0.583, 0.3769], ["O", "2i", 0.2521, 0.6529, 0.8057], ["O", "2i", 0.424, 0.4917, 0.6509], ["O", "2i", 0.4951, 0.7921, 0.4991], ["H", "2i", 0.0228, 0.1725, 0.2546], ["H", "2i", 0.0333, 0.7469, 0.0555], ["H", "2i", 0.0531, 0.8541, 0.5039], ["H", "2i", 0.0722, 0.6338, 0.3911], ["H", "2i", 0.0987, 0.1504, 0.6129], ["H", "2i", 0.1821, 0.3437, 0.9276], ["H", "2i", 0.2163, 0.1878, 0.1914], ["H", "2i", 0.27, 0.7529, 0.7788], ["H", "2i", 0.2936, 0.6576, 0.4107], ["H", "2i", 0.3338, 0.6608, 0.8889], ["H", "2i", 0.3564, 0.5547, 0.6968], ["H", "2i", 0.436, 0.1327, 0.5568], ["H", "2i", 0.4419, 0.846, 0.564], ["H", "2i", 0.4518, 0.4307, 0.7207], ["S", "2i", 0.2634, 0.9721, 0.6826], ["S", "2i", 0.2674, 0.9831, 0.0686], ["S", "2i", 0.4984, 0.347, 0.914]]}}, "values": {"formation_energy_eV_per_atom": -1.058, "energy_above_hull_meV_per_atom": 6, "cohesive_energy_eV_per_atom": 3.56, "band_gap_eV": 3.07, "gap_is_direct": true, "least_direct_gap_eV": 3.07, "density_g_per_cm3": 2.01, "volume_Å3_per_atom": 11.83, "magnetic_order": "none", "formation_energy_with_spin_orbit_eV_per_atom": -1.058, "band_gap_with_spin_orbit_eV": 3.07, "least_direct_gap_with_spin_orbit_eV": 3.07, "dimensions_of_bonding": 2, "is_polar": false, "nearest_neighbours_Å": {"O–H": 0.97, "H–S": 2.23, "Na–O": 2.32, "Sn–S": 2.33}, "neighbours": {"Na1": "5 O (1 at 2.34, 1 at 2.38 and 3 at 2.40 Å) and 1 S at 2.94 Å [NaO₅S octahedron, angles 83 to 104°]", "Na2": "6 O at 2.32 to 2.42 Å [NaO₆ octahedron, angles 81 to 106°]", "Sn": "4 S at 2.33 to 2.47 Å [SnS₄ tetrahedron, angles 95 to 121°]", "O1, O5 and O7": "2 H at 0.97 to 0.98 Å (104 to 106° apart) and 1 Na at 2.38 to 2.41 Å", "O2, O3, O4 and O6": "2 H at 0.97 to 0.98 Å (102 to 105° apart) and 2 Na at 2.32 to 2.42 Å (Na–O–Na 91 to 96°)", "H1, H2, H3, H5, H7, H8, H10 and H13": "1 O at 0.97 to 0.98 Å, facing 1 S at 2.28 to 2.44 Å (O–H···S 147 to 174°)", "H4, H9 and H11": "1 O at 0.97 to 0.98 Å, facing 1 O at 1.77 to 1.96 Å (O–H···O 154 to 170°)", "H6, H12 and H14": "1 O at 0.98 Å, facing 1 S at 2.23 Å (O–H···S 165 to 176°)", "S1": "1 H at 2.23 Å (bonded to another atom) and 1 Sn at 2.36 Å", "S2": "1 H at 2.35 Å (bonded to another atom) and 2 Sn at 2.46 and 2.47 Å (Sn–S–Sn 85°)", "S3": "3 H (2 at 2.23 and 1 at 2.28 Å) (bonded to other atoms), 1 Sn at 2.33 Å and 1 Na at 2.94 Å"}, "shortest_distances_of_other_pairs_Å": {"Sn–Sn": 3.34, "Na–Na": 3.37}, "lowest_mixture_of_other_formulas": [{"formula": "H2O", "space_group": "R-3", "share_of_atoms": 0.778, "formation_energy_eV_per_atom": -1.067, "structure_is_from": "the Materials Project"}, {"formula": "Na2SnS3", "space_group": "C2/c", "share_of_atoms": 0.222, "formation_energy_eV_per_atom": -1.053, "structure_is_by_analogy": true}], "energy_above_that_mixture_meV_per_atom": 6}, "measured": ["Measured: density 1.97 g/cm³ (triclinic, directly measured)."], "notes_on_the_results": {"notes": ["Through its 5 O and 1 S, Na1 shares edges with 2 Na, and a corner with 1 Sn. Through its 6 O, Na2 shares edges with 2 Na. Through its 4 S, Sn shares an edge with 1 Sn, and a corner with 1 Na.", "The strongest bonds, judged by their lengths, form layers, and the shortest contact between those is O–H at 1.77 Å. Between atoms other than H it is O–O at 2.74 Å.", "The formation energy is relative to bcc Na, grey Sn, O₂ molecules, H₂ molecules and orthorhombic S₈.", "No moments survive from a start with parallel spins.", "The band gap is direct, at Γ. The valence bands are as high at the zone-boundary point k = (0, 0, 0.5), to within 0.01 eV. Here k is in the reciprocal axes of the conventional cell."]}, "run_times": {"relaxation_and_ground_state": ["The learned potential PET-MAD, first guess at the structure, which DFT may not use (54 atoms): 31 s on 4 vCPUs (Intel Xeon).", "r²SCAN+rVV10 single point, 2 runs (54 atoms): 7 s (12 k-points) and 23 s (18 k-points, spin-polarised) on 16 vCPUs (Intel Xeon).", "r²SCAN+rVV10 relaxation, 2 runs (54 atoms): 45 s (18 k-points, 10 steps) and 54 s (72 k-points, 2 steps) on 16 vCPUs (Intel Xeon).", "r²SCAN+rVV10 single point with band energies, 2 runs (54 atoms, 24 k-points): 13 s (bands at 23 k-points) and 31 s (bands at 73 k-points) on 16 vCPUs (Intel Xeon).", "r²SCAN+rVV10+SOC single point with band energies (54 atoms, 12 k-points, bands at 13 k-points): 36 s on 16 vCPUs (Intel Xeon).", "Together these used 58 vCPU-minutes."]}}